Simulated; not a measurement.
{"formula": "Ra3Mg2Sb4", "space_group": "C2/m", "property": "Mössbauer parameters", "of": {"nucleus": "121Sb"}, "method": {"name": "r²SCAN+rVV10", "program": "dft", "known_error": "In our tests its isomer shifts missed 16 measured ones by 0.5 mm/s on average, and its quadrupole couplings missed 83 measured ones of various elements, three of them Sb's, by 10% in the median."}, "notes": ["The parameters are for atoms at rest. Velocities are for the γ ray of 37.13 keV. The coupling is eQVzz, for the ground level's tabulated quadrupole moment Q of −543 mb (Stone, IAEA, INDC(NDS)-0833, 2021). A site's number counts its element's sites in the structure's order.", "The isomer shift is against InSb, from the density at the nucleus by a straight line that is fitted to the measured shifts of 16 sites. In our tests that line put InSb itself at +0.47 mm/s, and not at zero. How well it ranks similar crystals hasn't been tested.", "Spin–orbit coupling is left out, which can move the gradients at and beside Sb. In our tests it moved some heavy elements' by next to nothing, and Bi's in Bi₂Se₃ by over half.", "The remaining notes are on the crystal's structure and ground state.", "Nearly all the compounds of Ra from which the hull is built are copies of like elements' compounds, so a missing competing phase is likelier than usual."], "caution": "The crystal's structure or ground state is in some doubt; see the notes after the results.", "values": {"sites": {"Sb1": {"isomer_shift_mm_per_s": 1.14, "quadrupole_coupling_mm_per_s": 2.13, "Vzz_1e21_V_per_m2": -4.86, "asymmetry": 0.75, "Vzz_axis": "at 40° to its shortest bond (to Mg)"}, "Sb2": {"isomer_shift_mm_per_s": 0.55, "quadrupole_coupling_mm_per_s": -18.76, "Vzz_1e21_V_per_m2": 42.8, "asymmetry": 0.34, "Vzz_axis": "towards a neighbouring Sb"}}, "mean_isomer_shift_mm_per_s": 0.84}, "structure": {"cell": {"a": 18.527, "b": 4.926, "c": 7.964, "beta": 112.61}, "sites": [["Ra", "2a", 0, 0, 0], ["Ra", "4i", 0.1409, 0, 0.5704], ["Mg", "4i", 0.3231, 0, 0.0269], ["Sb", "4i", 0.2072, 0, 0.184], ["Sb", "4i", 0.4867, 0, 0.3112]], "relaxed_in": "r²SCAN+rVV10", "starting_structure": "a guess, made by putting other elements into another crystal's structure, with its cell estimated from like compounds, by learned potentials and a fit to DFT's volumes"}, "ground_state": {"method": "r²SCAN+rVV10", "program": "dft", "energy_above_hull_meV_per_atom": 0, "magnetic_order": "none"}, "notes_on_the_results": {"notes": ["By Löwdin's projections, Sb1's valence shell holds 1.61 s and 4.39 p electrons, of which the p orbital along the axis of Vzz holds 1.46 electrons, and the two across it 1.47 each on average; Sb2's valence shell holds 1.54 s and 3.83 p electrons, of which the p orbital along the axis of Vzz holds 0.96 electrons, and the two across it 1.44 each on average. These counts move charge from anions to cations, so they compare only between sites with like neighbours, and to about 0.03 electron. In our tests such counts followed large changes of a gradient, but not always those of about 10%. In a few test crystals an s electron was worth about −19 mm/s of shift, and a p electron +1.", "The remaining notes are on the crystal's structure and ground state.", "The ground state's bands, in r²SCAN+rVV10, touch or overlap only slightly, and that functional can close a real gap."]}, "run_times": {"this_property": ["r²SCAN+rVV10 single point with electric field gradients, 2 runs (9 atoms): 27 s (640 k-points) and 67 s (1,296 k-points) on 16 vCPUs (Intel Xeon).", "r²SCAN+rVV10 single point (9 atoms, 300 k-points): 15 s on 16 vCPUs (AMD EPYC).", "Together these used 29 vCPU-minutes."]}}